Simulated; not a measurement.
{"material": "amorphous SiO₂/largely crystalline HfO₂ with an oxide layer of 75% Sm and 25% Al", "family": "dipole layers between amorphous silica and largely crystalline hafnia", "design": {"dopant": "Sm", "codopant": "Al", "share": 25}, "added_cations_1e14_per_cm2": {"Al": 1.81, "Sm": 5.44}, "method": "Learned potentials made this structure. NEP89 quenched the two films, and PET-MAD relaxed them, and then, with every mass set to 25 u, melted the middle of the stack at 5000 K, held it at 3200 K for 4.5 ps, cooled it to 1400 K in 9 ps and then to 100 K, and relaxed it. r²SCAN in our DFT code at 500 eV (PAW, Γ point, dipole correction) then relaxed it for up to 12 steps, towards 0.12 eV/Å. Atoms tagged 0 stayed where the potentials put them, and those tagged 2 moved as one body. The undoped stacks' and crystalline oxides' values were calculated beforehand in our DFT code, with the same PAW files. A threshold shift is the vacuum step of a blank, which is the same stack with a layer of HfO₂, less this stack's. The learned potential is poor for open 4f shells, so it melted Y in place of Sm, and only the DFT relaxation tells the two apart. There Sm is trivalent, with its 4f electrons held in the core, so their levels are left out of the gap.", "check_against_measurements": "This method missed its check: for six elements, differences between mean shifts were 0.32 V off, where 0.25 was allowed and predicting no change gives 0.44. That supports a large change's direction, and not its size. The other quantities are unchecked. Measured with Al alone, in other stacks: +40 mV for each 10¹⁴/cm² (Suarez-Segovia et al., IEEE Electron Device Letters), and +0.12 V for 0.56 nm of its oxide (Zheng et al., IEEE Transactions on Electron Devices, 2022). No measured shift was compared for Sm.", "limits": "There is no silicon channel, gate metal or fixed charge, and the layer was put at the interface by hand. The potentials have no explicit long-range electrostatics. PET-MAD's energies favour large dipoles more than r²SCAN's do, so it probably exaggerates differences between layers. The slab's free faces can set its gap. The melt's height is fixed by an assumed volume for each oxide, which the added thickness mostly repeats.", "note": "This is one small glass. Its step scatters from glass to glass by 0.6 to 1.2 V, depending on the layer, so only the mean of many is a prediction. A state's shares are as our DFT code divides it among the atoms, and another division would give other shares.", "caution": "Some of these results are doubtful; see the notes after them.", "zero_of_the_shifts": "The blank only adds HfO₂ to HfO₂, which should shift nothing, yet its vacuum step lies 0.26 ± 0.05 V from that of the stack with no layer, for an unknown cause. So the zero of these shifts is unsure by about that much, and those from the blank were mostly more negative than the measured ones.", "threshold_shift_of_all_cells_V": {"mean": -0.41, "standard_error": 0.08, "cells": 128, "mean_from_the_stack_with_no_layer": -0.145}, "r2SCAN": {"vacuum_step_hafnia_less_silica_eV": -1.229, "slab_gap_eV": 3.901, "highest_filled_state_shares": {"O": 0.94, "Si": 0.01, "Hf": 0.01, "Sm": 0.02, "Al": 0.01}, "lowest_empty_state_shares": {"O": 0.39, "Si": 0.0, "Hf": 0.61, "Sm": 0.0, "Al": 0.0}, "threshold_shift_V": -0.11, "largest_force_left_eV_per_angstrom": 0.936, "dopants": {"Al": {"effective_coordination_number": 3.96, "oxygen_bond_angstrom": 1.783, "share_of_its_oxygens_on_Si": 0.12, "share_of_its_oxygens_on_Hf": 0.5}, "Sm": {"effective_coordination_number": 5.35, "oxygen_bond_angstrom": 2.331, "share_of_its_oxygens_on_Si": 0.32, "share_of_its_oxygens_on_Hf": 0.6}}, "Si_O_Si_bridges": 42, "oxygens_on_one_Si": 11, "O_O_bonds": 0}, "structure_from_the_learned_potentials": {"cell_angstrom": [10.5, 10.5, 30.0], "elements": "O Si O O O O Si O O O Si O O O Si O O Si O Si O Si O O O Si O Si Si O Si Si O O O O Si O O O O O Si O O O O O Si Si Si Si O O O O O O O O Si O O Si Si Si O O Si O Si O Hf O O O Hf Hf Hf O O O Hf Hf O O O Hf Hf O O Hf O O O O Hf O O Hf Hf Hf O O O O O O Hf O Hf O O O O O Hf O Hf Hf O Hf O Hf O O O O O O Hf O Hf O O O O O Hf Hf O O O O O O Sm O Al O O O Sm O Sm Al O O O O O Sm Sm Sm", "tags": "10101111011001011011101010001011110111000010000100101010010000010110110022222221112212211212111112211222112221112121212121212121221122121211121111111111111111111111", "positions_angstrom": [[6.544, 2.12, 11.392], [9.276, 6.598, 9.091], [3.823, 0.623, 11.478], [2.996, 5.014, 5.374], [8.893, 2.735, 12.29], [8.996, 6.06, 13.141], [8.643, 3.711, 17.113], [10.05, 0.472, 13.036], [1.563, 6.036, 7.105], [8.724, 6.093, 10.515], [9.631, 1.358, 11.771], [9.256, 2.443, 7.659], [2.486, 1.594, 9.099], [5.7, 8.551, 13.848], [8.118, 1.306, 7.548], [8.511, 0.43, 11.059], [4.697, 6.326, 12.489], [5.619, 5.34, 8.645], [4.468, 8.56, 11.456], [4.446, 9.915, 10.596], [4.439, 2.373, 20.952], [3.418, 9.474, 7.628], [2.497, 2.176, 13.214], [8.483, 7.932, 8.573], [4.226, 0.624, 14.191], [4.455, 5.193, 6.077], [5.246, 6.572, 5.715], [1.819, 4.564, 6.442], [5.464, 7.773, 12.457], [4.248, 5.209, 7.735], [3.208, 0.711, 12.961], [1.438, 2.565, 9.94], [4.405, 3.765, 12.309], [2.203, 4.843, 13.385], [0.328, 7.123, 9.038], [6.918, 7.328, 11.83], [0.644, 10.142, 13.862], [2.183, 3.523, 11.003], [0.644, 3.569, 8.946], [4.739, 2.2, 7.791], [10.146, 8.079, 6.664], [4.772, 8.794, 7.053], [8.004, 6.133, 11.956], [6.522, 4.073, 8.126], [7.016, 1.912, 6.514], [3.622, 9.763, 9.231], [6.17, 6.789, 8.173], [6.018, 10.208, 10.403], [5.922, 2.996, 7.035], [5.887, 7.631, 6.8], [7.081, 0.89, 10.47], [8.675, 8.676, 7.147], [7.764, 7.716, 15.954], [8.685, 10.321, 7.196], [0.366, 1.653, 10.775], [0.257, 4.085, 6.339], [2.465, 3.141, 6.963], [6.261, 5.664, 14.492], [2.119, 8.528, 7.482], [7.323, 1.287, 8.962], [10.026, 3.853, 7.792], [3.101, 0.407, 6.895], [5.366, 3.873, 5.775], [5.252, 5.01, 11.784], [0.922, 7.451, 7.544], [7.298, 2.966, 12.568], [9.469, 2.507, 16.436], [9.201, 5.213, 8.192], [2.757, 3.647, 12.518], [5.288, 5.226, 10.194], [3.167, 1.871, 7.643], [7.318, 8.254, 6.31], [9.763, 2.342, 23.096], [8.408, 9.346, 24.557], [3.157, 5.842, 24.566], [8.408, 5.842, 24.558], [9.776, 5.841, 23.089], [7.106, 4.09, 24.195], [9.776, 9.343, 23.088], [9.543, 9.267, 20.94], [3.448, 3.941, 15.628], [8.29, 0.036, 16.381], [1.861, 7.592, 24.196], [7.113, 7.593, 24.188], [5.621, 5.908, 17.085], [8.349, 0.606, 22.606], [5.958, 2.344, 24.624], [0.311, 8.952, 19.18], [0.522, 2.659, 19.208], [3.1, 4.085, 22.615], [1.373, 4.38, 19.574], [1.853, 0.594, 24.203], [0.389, 9.238, 17.226], [4.294, 9.328, 21.08], [9.119, 5.82, 20.921], [3.94, 5.921, 20.78], [7.75, 9.001, 17.482], [0.705, 2.342, 24.626], [5.628, 4.09, 22.811], [3.055, 3.96, 20.442], [10.244, 0.737, 16.769], [4.523, 5.843, 23.094], [0.38, 4.09, 22.813], [5.968, 5.848, 24.616], [0.262, 8.678, 14.376], [9.92, 0.64, 18.911], [3.112, 7.594, 22.612], [5.627, 0.596, 22.812], [4.511, 2.344, 23.103], [1.991, 9.739, 19.993], [3.388, 0.59, 20.519], [6.499, 7.286, 19.787], [5.969, 9.341, 24.618], [8.765, 5.052, 16.309], [5.638, 7.594, 22.8], [3.18, 9.916, 16.667], [7.106, 0.595, 24.195], [9.706, 2.407, 20.94], [4.523, 9.344, 23.096], [3.006, 7.827, 20.431], [3.149, 2.345, 24.584], [8.251, 7.565, 20.465], [8.35, 4.083, 22.607], [8.251, 3.98, 20.462], [0.716, 5.846, 24.62], [1.005, 0.564, 15.176], [3.157, 9.345, 24.568], [7.25, 2.131, 20.235], [0.379, 0.597, 22.812], [3.098, 0.606, 22.617], [5.255, 5.946, 18.995], [4.17, 4.092, 18.796], [1.855, 4.09, 24.202], [8.4, 2.344, 24.575], [2.065, 10.052, 13.061], [0.39, 7.593, 22.803], [1.249, 7.328, 19.72], [8.363, 7.595, 22.602], [8.494, 0.61, 20.404], [5.746, 7.191, 15.485], [7.393, 9.893, 19.343], [0.715, 9.34, 24.619], [4.491, 0.468, 18.862], [1.354, 1.872, 17.547], [7.094, 3.259, 17.291], [5.811, 9.22, 16.844], [6.159, 0.501, 15.192], [6.573, 4.609, 19.732], [4.362, 9.493, 17.858], [1.994, 2.075, 20.414], [3.673, 6.904, 15.274], [6.933, 4.634, 12.084], [5.656, 2.428, 18.774], [9.07, 7.879, 18.667], [2.966, 1.712, 15.972], [2.619, 5.415, 15.028], [1.166, 6.239, 15.65], [9.257, 3.775, 18.682], [6.765, 2.573, 14.027], [4.023, 7.878, 18.676], [5.123, 1.804, 16.48], [5.686, 4.004, 15.704], [1.989, 8.303, 15.821], [9.549, 6.604, 15.116]]}, "structure_after_r2SCAN": {"cell_angstrom": [10.5, 10.5, 30.0], "elements": "O Si O O O O Si O O O Si O O O Si O O Si O Si O Si O O O Si O Si Si O Si Si O O O O Si O O O O O Si O O O O O Si Si Si Si O O O O O O O O Si O O Si Si Si O O Si O Si O Hf O O O Hf Hf Hf O O O Hf Hf O O O Hf Hf O O Hf O O O O Hf O O Hf Hf Hf O O O O O O Hf O Hf O O O O O Hf O Hf Hf O Hf O Hf O O O O O O Hf O Hf O O O O O Hf Hf O O O O O O Sm O Al O O O Sm O Sm Al O O O O O Sm Sm Sm", "tags": "10101111011001011011101010001011110111000010000100101010010000010110110022222221112212211212111112211222112221112121212121212121221122121211121111111111111111111111", "positions_angstrom": [[6.589, 2.072, 11.403], [9.276, 6.598, 9.091], [3.803, 0.491, 11.503], [2.996, 5.014, 5.374], [8.958, 2.687, 12.244], [9.136, 5.87, 13.089], [8.887, 3.587, 17.357], [10.158, 0.455, 13.017], [1.563, 6.036, 7.105], [8.719, 6.07, 10.496], [9.675, 1.295, 11.743], [9.256, 2.443, 7.659], [2.486, 1.594, 9.099], [5.787, 8.474, 13.92], [8.118, 1.306, 7.548], [8.526, 0.364, 11.07], [4.815, 6.234, 12.582], [5.619, 5.34, 8.645], [4.567, 8.467, 11.473], [4.47, 9.826, 10.603], [4.698, 2.187, 21.127], [3.418, 9.474, 7.628], [2.582, 2.075, 13.24], [8.483, 7.932, 8.573], [4.366, 0.533, 14.182], [4.455, 5.193, 6.077], [5.246, 6.572, 5.715], [1.819, 4.564, 6.442], [5.549, 7.699, 12.52], [4.248, 5.209, 7.735], [3.282, 0.606, 13.017], [1.43, 2.548, 9.938], [4.456, 3.679, 12.229], [2.349, 4.724, 13.465], [0.328, 7.123, 9.038], [7.017, 7.28, 11.921], [0.656, 10.096, 13.931], [2.159, 3.461, 11.052], [0.644, 3.569, 8.946], [4.739, 2.2, 7.791], [10.146, 8.079, 6.664], [4.772, 8.794, 7.053], [8.076, 6.06, 11.972], [6.522, 4.073, 8.126], [7.016, 1.912, 6.514], [3.622, 9.763, 9.231], [6.17, 6.789, 8.173], [6.028, 10.174, 10.388], [5.922, 2.996, 7.035], [5.887, 7.631, 6.8], [7.103, 0.845, 10.468], [8.675, 8.676, 7.147], [7.866, 7.645, 16.188], [8.685, 10.321, 7.196], [0.363, 1.581, 10.697], [0.257, 4.085, 6.339], [2.465, 3.141, 6.963], [6.558, 5.642, 14.608], [2.119, 8.528, 7.482], [7.323, 1.287, 8.962], [10.026, 3.853, 7.792], [3.101, 0.407, 6.895], [5.366, 3.873, 5.775], [5.309, 4.947, 11.783], [0.922, 7.451, 7.544], [7.373, 2.91, 12.566], [9.651, 2.326, 16.719], [9.201, 5.213, 8.192], [2.826, 3.546, 12.536], [5.322, 5.254, 10.205], [3.167, 1.871, 7.643], [7.318, 8.254, 6.31], [9.989, 2.236, 23.276], [8.634, 9.24, 24.737], [3.384, 5.736, 24.746], [8.634, 5.736, 24.738], [10.002, 5.735, 23.269], [7.333, 3.984, 24.376], [10.002, 9.237, 23.268], [9.526, 9.129, 21.087], [3.674, 3.871, 15.734], [8.536, -0.223, 16.62], [2.087, 7.486, 24.376], [7.339, 7.487, 24.368], [5.786, 5.866, 17.228], [8.576, 0.5, 22.786], [6.184, 2.238, 24.804], [0.507, 8.85, 19.366], [0.843, 2.578, 19.333], [3.326, 3.979, 22.795], [1.86, 4.252, 19.508], [2.08, 0.488, 24.384], [0.741, 9.107, 17.439], [4.514, 9.218, 21.256], [9.589, 5.748, 21.152], [4.221, 5.858, 20.949], [7.744, 8.853, 17.799], [0.932, 2.236, 24.806], [5.855, 3.984, 22.992], [3.433, 3.85, 20.57], [10.393, 0.52, 16.982], [4.75, 5.737, 23.274], [0.606, 3.984, 22.993], [6.194, 5.742, 24.796], [0.202, 8.636, 14.389], [10.213, 0.501, 19.145], [3.338, 7.488, 22.792], [5.854, 0.49, 22.992], [4.738, 2.238, 23.283], [2.098, 9.606, 20.371], [3.533, 0.457, 20.715], [6.78, 7.663, 19.522], [6.195, 9.235, 24.798], [8.919, 4.842, 16.411], [5.865, 7.488, 22.98], [3.378, 9.812, 16.651], [7.333, 0.489, 24.375], [10.002, 2.304, 21.098], [4.749, 9.238, 23.276], [3.165, 7.72, 20.643], [3.376, 2.239, 24.764], [8.447, 7.312, 20.629], [8.577, 3.977, 22.787], [8.599, 3.956, 20.667], [0.943, 5.74, 24.8], [1.014, 0.465, 15.272], [3.383, 9.239, 24.748], [7.52, 2.249, 20.606], [0.606, 0.491, 22.993], [3.325, 0.5, 22.797], [5.52, 6.009, 19.138], [4.744, 3.997, 19.074], [2.081, 3.984, 24.382], [8.626, 2.238, 24.755], [2.143, 9.943, 13.238], [0.617, 7.487, 22.983], [1.416, 7.213, 19.942], [8.589, 7.489, 22.782], [8.725, 0.615, 20.566], [5.895, 7.109, 15.593], [7.454, 10.465, 19.212], [0.942, 9.234, 24.799], [4.461, 0.268, 18.964], [1.585, 1.688, 17.716], [7.336, 3.216, 17.66], [5.888, 9.072, 16.962], [6.341, 0.245, 15.201], [7.12, 5.14, 20.106], [4.419, 9.336, 17.932], [2.241, 2.022, 20.626], [3.849, 6.763, 15.334], [6.983, 4.571, 12.076], [5.978, 1.99, 18.978], [9.243, 7.876, 18.885], [3.152, 1.634, 16.067], [2.785, 5.293, 15.107], [1.295, 6.115, 15.655], [9.594, 3.754, 18.871], [6.91, 2.517, 14.038], [4.126, 7.779, 18.843], [5.4, 1.626, 16.557], [5.989, 3.894, 15.889], [2.123, 8.238, 15.724], [9.582, 6.493, 15.149]]}, "notes_on_the_results": {"known_limit": "Where our DFT code holds a lanthanide's 4f shell in the core, it uses pslibrary's PAW files with an added f projector. That projector was set by agreement with VASP, so a repeat in VASP isn't wholly independent. "}, "run_times": ["melt and quench of 2 cells with the learned potential PET-MAD, 64 runs (164 atoms): 2,030 to 4,439 s each on 4 vCPUs (AMD EPYC, Intel Xeon).", "r²SCAN relaxation in our DFT code, 128 runs (164 atoms): 111 to 1,265 s each on 16 vCPUs (AMD EPYC, Intel Xeon).", "HSE06 single point in our DFT code, 4 runs (164 atoms): 467 to 897 s each on 16 vCPUs (AMD EPYC, Intel Xeon)."]}